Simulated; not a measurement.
{"series": "Core levels after adsorption of ethyl compounds, EtX, on bare RuAl(110)", "what_changes": "the head group X", "about": "These values are gathered from the members' own records, and the series may have further members that aren't given here. A pair of members is compared in the methods that have both. The methods disagree on it if two put it in opposite orders, each by more than any stated margin, and it's otherwise too close to tell if one is within that margin. Signs are counted likewise. A percentage is null where the mean size is within the margin. Agreement between methods doesn't show that they're right.", "quantities": [{"quantity": "shift of the named atom's line from the free molecule's, in eV", "methods_and_checks": ["Plane-wave PAW DFT in VASP 6.6.1, as the difference of total energies with and without a core hole, corrected on a surface for the hole's periodic images. Each functional takes the same structure, which r²SCAN+rVV10 in our DFT code relaxed, mostly from a learned potential's proposal. Each element's binding energies are tied to one measured line, so the functionals' agreement on their size shows little, and it's their changes between members that test them. The runs have a frozen core, and on our test molecules r²SCAN's 2p shifts of Al, Si, P and S were on average 6 to 7% larger than all-electron PySCF's, by up to 0.6 eV, and some metals' were off by as large a share or more. A small shift whose initial- and final-state parts nearly cancel can be off by a larger one. A member with unlike atoms of an element gives the sort that its note names. Unless the quantity names an element, that atom can be of another element from one member to the next, as the one that binds comes first. Outside metals each face has its own zero, its vacuum level, so a change of binding energy between faces includes that of their potentials, and spectra wouldn't show it as it stands. Members can differ in their site and coverage, and their own records have the known errors."], "members": [{"member": "EtNH2", "note": "1s of N in EtNH2, bonded to 2 H and C, and to Ru of the surface; counted from free EtNH2's N bonded to 2 H and C; its sort is unchecked against measurements", "r²SCAN": -0.12, "RPBE": -0.25, "PBEsol": -0.08}, {"member": "EtSH", "note": "2p3/2 of S in EtSH, bonded to H and C, and to 2 Ru of the surface; counted from free EtSH's S bonded to H and C; its sort is unchecked against measurements", "r²SCAN": -0.31, "RPBE": -0.49, "PBEsol": -0.32}, {"member": "EtCOOH", "note": "1s of O in EtCOOH, bonded to C, and to Al and Ru of the surface; counted from free EtCOOH's O bonded to C; its sort is unchecked against measurements", "RPBE": -2.0, "PBEsol": -1.78}]}, {"quantity": "C 1s binding energy from the Fermi level, in eV", "methods_and_checks": ["Plane-wave PAW DFT in VASP 6.6.1, as the difference of total energies with and without a core hole, corrected on a surface for the hole's periodic images. Each functional takes the same structure, which r²SCAN+rVV10 in our DFT code relaxed, mostly from a learned potential's proposal. Each element's binding energies are tied to one measured line, so the functionals' agreement on their size shows little, and it's their changes between members that test them. The runs have a frozen core, and on our test molecules r²SCAN's 2p shifts of Al, Si, P and S were on average 6 to 7% larger than all-electron PySCF's, by up to 0.6 eV, and some metals' were off by as large a share or more. A small shift whose initial- and final-state parts nearly cancel can be off by a larger one. A member with unlike atoms of an element gives the sort that its note names. Unless the quantity names an element, that atom can be of another element from one member to the next, as the one that binds comes first. Outside metals each face has its own zero, its vacuum level, so a change of binding energy between faces includes that of their potentials, and spectra wouldn't show it as it stands. Members can differ in their site and coverage, and their own records have the known errors."], "members": [{"member": "EtNH2", "note": "1s of C in EtNH2, bonded to 2 H, N and C; its sort is unchecked against measurements", "r²SCAN": 286.28, "RPBE": 286.25, "PBEsol": 286.23}, {"member": "EtSH", "note": "1s of C in EtSH, bonded to 2 H, C and S; its sort is unchecked against measurements", "r²SCAN": 285.08, "RPBE": 285.06, "PBEsol": 285.09}, {"member": "EtCOOH", "note": "1s of C in EtCOOH, bonded to 2 O and C, and to Ru of the surface; its sort is unchecked against measurements", "r²SCAN": 286.64, "RPBE": 286.61, "PBEsol": 286.78}], "agreement": {"margin": 0.1, "all methods": {"on_each_member's_sign": {"agree": 3, "disagree": 0}, "on_each_pair's_order": {"agree": 3, "disagree": 0}}, "RPBE against r²SCAN": {"on_each_member's_sign": {"agree": 3, "disagree": 0}, "on_each_pair's_order": {"agree": 3, "disagree": 0}, "mean_difference": -0.0267, "mean_absolute_difference_as_percent_of_the_mean_size": 0.0, "mean_absolute_difference_in_changes_between_members_as_percent_of_their_mean_size": 0.6}, "PBEsol against r²SCAN": {"on_each_member's_sign": {"agree": 3, "disagree": 0}, "on_each_pair's_order": {"agree": 3, "disagree": 0}, "mean_difference": 0.0333, "mean_absolute_difference_as_percent_of_the_mean_size": 0.0, "mean_absolute_difference_in_changes_between_members_as_percent_of_their_mean_size": 12.2}}}, {"quantity": "shift from the substrate's own line, of a surface atom that the species has changed, in eV", "methods_and_checks": ["Plane-wave PAW DFT in VASP 6.6.1, as the difference of total energies with and without a core hole, corrected on a surface for the hole's periodic images. Each functional takes the same structure, which r²SCAN+rVV10 in our DFT code relaxed, mostly from a learned potential's proposal. Each element's binding energies are tied to one measured line, so the functionals' agreement on their size shows little, and it's their changes between members that test them. The runs have a frozen core, and on our test molecules r²SCAN's 2p shifts of Al, Si, P and S were on average 6 to 7% larger than all-electron PySCF's, by up to 0.6 eV, and some metals' were off by as large a share or more. A small shift whose initial- and final-state parts nearly cancel can be off by a larger one. A member with unlike atoms of an element gives the sort that its note names. Unless the quantity names an element, that atom can be of another element from one member to the next, as the one that binds comes first. Outside metals each face has its own zero, its vacuum level, so a change of binding energy between faces includes that of their potentials, and spectra wouldn't show it as it stands. Members can differ in their site and coverage, and their own records have the known errors."], "members": [{"member": "EtNH2", "note": "3d5/2 of surface Ru bonded to 6 Al and 4 Ru, and to N of the species; its sort is unchecked against measurements", "r²SCAN": 0.21, "RPBE": 0.18, "PBEsol": 0.2}, {"member": "EtSH", "note": "3d5/2 of surface Ru bonded to 6 Al and 4 Ru, and to S of the species; its sort is unchecked against measurements", "r²SCAN": 0.23, "RPBE": 0.2, "PBEsol": 0.2}, {"member": "EtCOOH", "note": "3d5/2 of surface Ru bonded to 6 Al and 4 Ru, and to C and O of the species; its sort is unchecked against measurements", "r²SCAN": 0.49, "RPBE": 0.46, "PBEsol": 0.45}], "agreement": {"margin": 0.1, "all methods": {"on_each_member's_sign": {"agree": 3, "disagree": 0}, "on_each_pair's_order": {"agree": 2, "disagree": 0, "too_close_to_tell": 1}}, "RPBE against r²SCAN": {"on_each_member's_sign": {"agree": 3, "disagree": 0}, "on_each_pair's_order": {"agree": 2, "disagree": 0, "too_close_to_tell": 1}, "mean_difference": -0.03, "mean_absolute_difference_as_percent_of_the_mean_size": 9.7, "mean_absolute_difference_in_changes_between_members_as_percent_of_their_mean_size": 0.0}, "PBEsol against r²SCAN": {"on_each_member's_sign": {"agree": 3, "disagree": 0}, "on_each_pair's_order": {"agree": 2, "disagree": 0, "too_close_to_tell": 1}, "mean_difference": -0.0267, "mean_absolute_difference_as_percent_of_the_mean_size": 8.6, "mean_absolute_difference_in_changes_between_members_as_percent_of_their_mean_size": 10.7}}}]}